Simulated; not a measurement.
{"step": "Al(CH3)3Cl* + MoO2Cl* → Al(CH3)2Cl* + MoO2(CH3)Cl*", "face": "Mo(321)", "about": "Part of a network of reactions for the thermal atomic layer deposition of Mo on itself. The slab was cut from the crystal at rev-vdW-DF2's lattice (a = 3.149 Å), and is 8.2 Å thick, with its lowest 45% of atoms held. It has narrow (110) terraces, between close-packed steps. In rev-vdW-DF2's tests of this slab with Cl, CO and an adatom, a finer k-mesh than the energies' moved an energy of adsorption by up to 0.02 eV (0.9%), a wider cell (where the site was the same) by 0.010 eV (0.5%), and more held layers by 0.007 eV (0.4%), where the percentages are of those energies' mean size.", "method": "Plane-wave PAW DFT in our DFT code. rev-vdW-DF2 made the structures and vibrations, from starts that learned potentials proposed, and r²SCAN+rVV10, optB88-vdW and RPBE are single points on those structures. optB88-vdW is close kin to rev-vdW-DF2, so their agreement shows little, and RPBE has no dispersion, so it binds large fragments too weakly. A star marks what is adsorbed. Each fragment is alone in its cell on a clean face, where a film that grows is crowded and rough. Energies are electronic, with no zero-point energy unless they say so. The slab is Mo66, with its lowest 30 atoms held, in a cell of 1.11 nm² by 25 Å, with a dipole correction. Its k-mesh is 2×2 shifted for structures and 3×3 for energies, which are extrapolated from a Gaussian smearing of 0.2 eV. Each energy had a search for lower electronic states. rev-vdW-DF2's also tested for a magnet, and the other methods have spin only where it found one. Wavenumbers are with the slab held still, so by the reduced mass the stretch of a bond to one of its atoms is too low, by up to about half where that atom is much the lighter. Reactants and products are each at their lowest found, and apart, from runs that aren't among those timed here. For a metal complex that any cycle doses, a whole silane, H2, O2, O3 and N2O, that is only among the forms in which it lands from the gas. Atoms count as bonded within 1.22 times the sum of their covalent radii plus 0.1 Å, and hollows of different stacking aren't told apart.", "search": "The learned potential PET-MAD began 36 scans and 80 guesses with the bonds half made, and refined the lowest. Another learned potential climbed from 32 copies of the lowest tops. A second search began from a low pose of Al(CH3)3Cl* that DFT had relaxed. DFT tried 2 of the lowest paths, and a lower one may exist. Moves between sites and conformers are taken to be faster than the step. One calculator jumped between all these structures, which is the likely cause of any warning on its trajectory's energy.", "known_errors": ["Against 15 barriers of small molecules on Ru, Rh, Ir and NiAl, derived from measurements (three are those of functionals that match molecular beams, one of them RPBE), the mean absolute error was 0.41 eV (46% of the mean size) in rev-vdW-DF2, 0.50 (55%) in r²SCAN+rVV10, 0.35 (39%) in optB88-vdW and 0.16 (18%) in RPBE. On average rev-vdW-DF2 put the 7 from the gas 0.56 eV (77%) too low, the 5 splittings on the surface 0.29 eV (31%) too low and the 3 recombinations 0.28 eV (22%) too high. In rev-vdW-DF2, 29 differences between them of over 0.2 eV (0.87 on average) were 58% off, and 86% had the right sign. So rev-vdW-DF2 missed our pass mark (0.2 eV and 25%, with differences under 50% off and 85% right in sign). RPBE met it. Trends between faces are barely tested. No measured case had a halogen, a precursor or a large ligand, or was on Mo or a silicide.", "In all 26 whole reactions that were checked against tabulated enthalpies (of metal halides, carbonyls and RuO₄), all four methods put the way from the gaseous precursor to the film too far uphill, by a mean 1.6 to 1.9 eV a molecule (47% to 57% of the mean size). Their spread doesn't show this error, and how it's shared among the steps is unknown.", "A random 162 steps were searched again on PET-MAD alone, about three times as hard and from another seed. In rev-vdW-DF2 its top was over 0.1 eV lower (about 14% of a typical barrier) in 24, and that much higher in 11. Only 10 of the lower ones were converged saddles that lead to the products, and those were at most 0.5 eV lower.", "As a test of the program alone, VASP made r²SCAN+rVV10 single points on the same structures for 1099 steps of smaller fragments without spin. Its barriers differed from our DFT code's by a mean 0.004 eV (0.6% of their mean size), and by at most 0.03."], "outcome": "On the lowest proposed path DFT couldn't converge this step's saddle, so the barrier is only an estimate, which may be too high or too low. The top is no stationary point: DFT relaxed it with its reacting coordinates held where PET-MAD's path was highest, and with springs on any other bond within the adsorbate that was about to part. ", "reaction_energy_eV": {"rev-vdW-DF2": -0.76, "r²SCAN+rVV10": -0.94, "optB88-vdW": -0.7, "RPBE": -0.6, "range": "0.34 eV, 45% of their mean size (0.24 eV without RPBE)", "signs": "agree"}, "in_rev-vdW-DF2": {"apart": {"Al(CH3)3Cl*": "Al to 3 Mo; C to 2 Mo; C to 1 Mo; Cl to 2 Mo", "MoO2Cl*": "Mo to 6 Mo; Cl to 1 Mo; O to 3 Mo; O to 2 Mo", "Al(CH3)2Cl*": "Al to 5 Mo; C to 1 Mo; Cl to 2 Mo", "MoO2(CH3)Cl*": "Mo to 6 Mo; C to 1 Mo; H to 1 Mo; Cl to 2 Mo; O to 3 Mo; O to 2 Mo"}, "at_the_top": {"bonds_to_the_slab_Å": {"Al1–Mo(s)": [2.72, 2.8, 2.97], "C2–Mo(s)": [2.59], "C10–Mo(s)": [2.46], "Cl14–Mo(s)": [2.62, 2.68], "Mo15–Mo(s)": [2.53, 2.72, 2.84, 2.87, 3.0, 3.26], "Cl16–Mo(s)": [2.62], "O17–Mo(s)": [1.99, 2.08], "O18–Mo(s)": [2.04, 2.19, 2.25]}, "own_bonds_Å": {"Al1–C6": 1.96, "Al1–C10": 2.1, "Al1–Cl14": 2.34, "C2–Mo15": 2.3, "Mo15–Cl16": 2.47, "Mo15–O17": 2.03, "Mo15–O18": 2.12}, "bader_charge_e": -2.56, "bader_charges_e": {"Al1": 1.75, "C2": -0.43, "C6": -0.7, "C10": -0.71, "Cl14": -0.75, "Mo15": 1.0, "Cl16": -0.58, "O17": -1.07, "O18": -1.12}, "work_function_eV": {"clean": 4.45, "with_it": 4.3}, "d_band_centre_of_the_bonded_atoms_when_clean_eV": -0.19, "largest_move_of_a_slab_atom_Å": 0.24, "wavenumbers_cm-1": "187i 67 76 84 95 98 108 122 138 144 154 160 172 176 188 194 209 251 263 274 287 317 361 377 390 430 434 459 495 499 534 613 633 642 653 666 1124 1171 1178 1328 1341 1353 1380 1394 1402 2646 2811 2824 2932 2934 2974 3001 3012 3013", "structure_Å": "Al1 0.00 0.00 2.06; C2 1.90 2.85 1.78; H3 1.39 2.48 2.68; H4 2.51 3.74 2.09; H5 2.70 2.16 1.45; C6 -0.92 0.40 3.74; H7 -0.74 -0.37 4.51; H8 -2.01 0.46 3.57; H9 -0.61 1.37 4.15; C10 1.98 -0.55 2.48; H11 2.12 0.09 3.37; H12 3.00 -0.50 1.99; H13 1.87 -1.60 2.81; Cl14 -0.87 -2.04 1.30; Mo15 0.68 4.60 0.91; Cl16 -0.46 6.64 1.70; O17 -0.82 3.38 1.54; O18 2.18 6.09 0.83; Mo(s) -1.11 -0.33 -0.67; Mo(s) 0.03 2.06 0.17; Mo(s) 1.92 0.19 0.14; Mo(s) 0.87 -2.28 -0.72; Mo(s) -0.11 4.64 -1.50; Mo(s) 1.94 2.75 -1.47; Mo(s) 2.92 5.08 -0.77; Mo(s) 0.79 7.06 -0.56; Mo(s) -2.12 3.88 0.12; Mo(s) 3.75 7.49 0.01"}}, "run_times": ["a search for a fragment's poses with the learned potential PET-MAD (80 atoms): 681 s on 16 vCPUs (AMD EPYC).", "a search for a step's saddles with the learned potential PET-MAD, 2 runs (84 atoms): 1,734 to 2,520 s each on 16 vCPUs (AMD EPYC, Intel Xeon).", "rev-vdW-DF2 search for a saddle and its ends in our DFT code, with the learned potential PET-MAD choosing the steps, 2 runs (84 atoms): 1,220 to 1,313 s each on 16 vCPUs (Intel Xeon).", "rev-vdW-DF2 relaxation of a slab in our DFT code (66 atoms): 29 s on 16 vCPUs (AMD EPYC).", "rev-vdW-DF2 single point on a slab in our DFT code, with a search for lower electronic states, 3 runs (66 to 84 atoms): 16 to 497 s each on 16 vCPUs (AMD EPYC, Intel Xeon).", "r²SCAN+rVV10 single point on a slab in our DFT code, with a search for lower electronic states, 2 runs (66 to 84 atoms): 117 to 344 s each on 16 vCPUs (AMD EPYC, Intel Xeon).", "optB88-vdW single point on a slab in our DFT code, with a search for lower electronic states, 2 runs (66 to 84 atoms): 36 to 127 s each on 16 vCPUs (AMD EPYC, Intel Xeon).", "RPBE single point on a slab in our DFT code, with a search for lower electronic states, 2 runs (66 to 84 atoms): 34 to 67 s each on 16 vCPUs (AMD EPYC, Intel Xeon).", "searches for saddles and their ends with a learned potential, and not DFT (84 atoms): 40 s on one shared H100.", "rev-vdW-DF2 force constants of an adsorbate by finite differences in our DFT code, 3 runs (84 atoms): 594 to 1,955 s each on 16 vCPUs (AMD EPYC, Intel Xeon)."]}